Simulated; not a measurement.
{"formula": "CsKPdS2", "space_group": "Imm2", "property": "refractive index and optical absorption", "method": {"name": "r²SCAN+rVV10 by independent particles, moved to HSE06's gap, without excitons, local fields, phonons or spin–orbit coupling", "program": "dft", "known_error": "In our tests on 54 crystals with direct gaps over 1.2 eV, it missed the refractive index measured below the gap by 3% on average, while Abbe numbers were about a quarter too high, and absorption near the edge was often only half the measured."}, "notes": ["The onsets share the error of HSE06's gap. In our tests on nine compounds of Pd, Pt or Ir without moments, none an oxide, fluoride or chloride, HSE06 missed the measured gap by 0.3 eV on average, either way.", "Coordinates of k are in the reciprocal axes of the conventional cell.", "The remaining notes are on the crystal's structure and ground state.", "The gap in r²SCAN+rVV10 is typically 20 to 30% too narrow, by our tests."], "caution": "Some of these results are doubtful; see the notes after them.", "values": {"refractive_index_at_long_wavelengths": 2.29, "electronic_permittivity": 5.25, "refractive_index_at_589_nm": 2.47, "refractive_index_at_589_nm_by_polarisation": {"along a": 2.87, "along b": 2.42, "along c": 2.06}, "birefringence_at_long_wavelengths": 0.585, "birefringence_at_589_nm": 0.804, "abbe_number": null, "onset_of_direct_absorption_at_1_per_μm_eV": 2.88, "onset_above_band_gap_eV": 0.72, "onset_of_direct_absorption_at_10_per_μm_eV": 3.32, "direct_absorption_at_589_nm_per_μm": 0, "efficiency_of_an_ideal_solar_cell_0.5_μm_thick_by_direct_absorption_percent": 4.7}, "structure": {"cell": {"a": 3.657, "b": 7.365, "c": 9.853}, "sites": [["Cs", "2a", 0, 0, 0], ["K", "2a", 0, 0, 0.3815], ["Pd", "2b", 0, 0.5, 0.1869], ["S", "4d", 0, 0.2083, 0.6872]], "relaxed_in": "r²SCAN+rVV10", "starting_structure": "a calculated one from the Open Quantum Materials Database"}, "ground_state": {"method": "r²SCAN+rVV10", "program": "dft", "energy_above_hull_meV_per_atom": 31, "magnetic_order": "none"}, "notes_on_the_results": {"notes": ["Every transition is moved up by 0.99 eV, which makes the least direct gap 2.78 eV, as in HSE06. The band gap in HSE06 is 2.16 eV, and without phonons nothing is absorbed between the two.", "The transition across r²SCAN+rVV10's least direct gap, at the zone-boundary point k = (0.5, 0.5, 0.5), is forbidden or nearly so: its Kane energy 2|p|²/m is under 0.01 eV. The first transition at that point whose mean Kane energy is 1 eV or more lies 1.93 eV higher.", "The polarisations' onsets lie close together: their spread, from where one reaches 1 per μm to where all do, is 0.04 eV.", "Up to 10 eV, the mean ε₂, smoothed by 0.1 eV, has peaks of 8.6 at 3.8 eV, 4.4 at 4.7 eV, 5.4 at 5.5 eV and 3.9 at 8.8 eV.", "The mean index rises by 0.1889 from 656 to 486 nm, for an Abbe number of 7.8, which doesn't count, since with phonons the crystal would absorb some of that light across its indirect gap.", "Sunlight (AM1.5G) offers 11.4 mA/cm² above the band gap of 2.16 eV, of which a film 500 nm thick on a mirror, with no reflection at its front, absorbs 2.8 by direct transitions. With only the radiative loss of a perfect absorber with that gap, a film's efficiency would be 4.7%. With so indirect a gap a real film also absorbs with a phonon's help, as silicon does, and could be far more efficient."]}, "run_times": {"this_property": ["HSE06 single point with band energies (5 atoms, 135 k-points, bands at 8 k-points): 20 s on 16 vCPUs (Intel Xeon).", "r²SCAN+rVV10 single point with independent-particle optics (5 atoms, 135 k-points, 54 bands, k·p interpolation between the k-points): 37 s on 4 vCPUs (Intel Xeon).", "r²SCAN+rVV10 single point with independent-particle optics (5 atoms, 135 k-points, 1 k-point for the optics, 15 empty bands): 22 s on 4 vCPUs (Intel Xeon).", "Together these used 9.3 vCPU-minutes."]}}